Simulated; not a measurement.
{"title": "Co-reactant's ligand exchange, on β-Si₃N₄(0001) with 6.0 NH₂ and 6.0 NH per nm²: first AlCl₃ monomer binds at N–H and loses Cl as HCl; then NH₃ replaces the grafted group's Cl with NH₂, releasing HCl; and in this step NH₃ replaces the grafted group's Cl with NH₂, releasing HCl", "sort": "co-reactant's ligand exchange", "process": "Steps of this sort occur in a co-reactant's half-cycle of atomic layer deposition. These molecules and this surface are one of many combinations that were calculated for comparison, and need not be a working process.", "equation": "N–AlCl(NH₂)* + NH₃ → N–Al(NH₂)₂* + HCl", "notation": "A star marks what is bound to the surface. The atoms before a grafted atom count the surface's hydrogens that its ligands have taken, and it may be bonded to more.", "surface": "β-Si₃N₄(0001) with 6.0 NH₂ and 6.0 NH per nm², carrying the product of N–H* + AlCl₃ → N–AlCl₂* + HCl, and then of N–AlCl₂* + NH₃ → N–AlCl(NH₂)* + HCl. Its Al atom is bonded to one N and two NH₂ of the face's own", "molecules": ["AlCl₃, aluminium trichloride", "NH₃, ammonia", "HCl, hydrogen chloride"], "series": [{"series": "on β-Si₃N₄(0001) with 6.0 NH₂ and 6.0 NH per nm²: first MCl₃ binds at N–H and loses Cl as HCl; then NH₃ replaces the grafted group's Cl with NH₂, releasing HCl; and in this step NH₃ replaces the grafted group's Cl with NH₂, releasing HCl", "what_changes": "the central atom M", "here": "Al"}, {"series": "on β-Si₃N₄(0001) with 6.0 NH₂ and 6.0 NH per nm²: first AlL₃ binds at N–H and loses L as HL; then NH₃ replaces the grafted group's L with NH₂, releasing HL; and in this step NH₃ replaces the grafted group's L with NH₂, releasing HL", "what_changes": "the ligand L", "here": "Cl"}, {"series": "on β-Si₃N₄(0001) with 6.0 NH₂ and 6.0 NH per nm²: NH₃ replaces one Cl of grafted AlCl₃ monomer after another", "what_changes": "the number of ligands already replaced", "here": 1}], "method": {"slab": "The slab was cut from the bulk crystal, with five atomic planes. Its lowest layers are held at the bulk's places, and their cut bonds are capped with H. Its top was annealed with the learned potential PET-MAD-S 1.6, and r²SCAN+rVV10 then chose among several forms. The cell has r²SCAN+rVV10's own lattice constants. The crystal's own narrow channels run straight through the slab, to its held back. For this record DFT relaxed all but the 60 held atoms of the slab's 163 (AlSi₄₅N₇₀H₄₆Cl), in a periodic cell of 13.16 by 13.16 Å at 120° (1.50 nm²) that is 25 Å high. Any DFT that went into making the slab beforehand, as for its lattice constants, was done in our DFT code, another plane-wave PAW code.", "dft": "Plane-wave PAW DFT in VASP 6.6.1, with a cutoff of 500 eV, the Γ point alone, Gaussian smearing of 0.01 eV and a dipole correction. Each gas is one molecule in a box, at the same cutoff. The PAW datasets are VASP's Al, Cl_h, H_GW, N_GW_new and Si, whose projectors are applied in real space on slabs. Structures were converged on r²SCAN+rVV10's own forces, to 0.03 eV/Å unless a doubt says otherwise, by our optimiser, in which a learned potential only chooses the next point. Each energy is then a single point from a fresh start, with its total moment held at a whole number. Where a closed shell on a slab had orbitals that polarise easily, or a narrow gap, a start with opposed moments was tried too, and a triplet if that won, if the gap was narrow or, in r²SCAN+rVV10, if one atom had filled and empty levels close together. A molecule with a small gap was tried at other total moments. Other methods began from r²SCAN+rVV10's moments, and on a slab kept an open shell's total. The lowest state is given, and that search can miss a lower one. The values in HSE06-D3(BJ), rev-vdW-DF2 and RPBE are such single points on r²SCAN+rVV10's structures, and not those methods' own minima or saddles. RPBE has no dispersion term, so can put a state that dispersion binds, as it does a large adsorbed molecule, far too high. The values on a finer k-mesh are single points on the same structures. Short launches in RPBE start each run, seed its spins, and print the charges of r²SCAN+rVV10's orbitals, which they then hold still. Their energies and forces, of which VASP can warn, aren't used.", "search": "Paths were searched with the potential PET-MAD (PET-MAD-S 1.6, learned from r²SCAN without spin), with D3(BJ) added. From 4 choices of reacting atoms it relaxed 224 poses with the bonds half made, tried to climb from 33 of them to saddles, and drove the bonds from 20 other starts, and found 34 paths, repeats included. The choices were of these sorts: at the grafted Al, with the molecule's hydrogen going straight to the Cl; at the grafted Al, with the proton brought to an NH₂ bonded to one Al; at the grafted Al, with the proton brought to an NH bonded to two Si; at the grafted Al, with the proton brought to an NH₂ bonded to one Si. A second learned potential made 156 further searches for saddles and relaxed 200 poses of the adsorbed gas. The path that is given began as the second potential's proposal. 6 of the lowest paths were then tried in DFT. The record gives one that runs downhill from the gas if there is one, and otherwise the lowest, preferring those without side reactions. Each saddle has a negative curvature in DFT, and was followed down on both sides. A lower path, or another reaction altogether, may exist. Any barrier between the gas and the path's start wasn't searched for in DFT.", "zero_point_terms": "They are harmonic, from the vibrations of 20 atoms at and around the reacting bonds, with all the others held. Each is for r²SCAN+rVV10's own states, and needn't suit a method whose value is between others. DFT's are from central differences of 0.03 Å, which soften the turning of an X–H, so that a free H₂'s or HF's reads up to about 200i cm⁻¹. "}, "known_errors": ["This sort of step missed our check against measurements. Against 4 measured apparent activation energies, of silanes with silica's OH and of water with Al–CH₃, with zero-point terms added, r²SCAN+rVV10 was off by 0.27 eV on average (31% of their mean size), and too low in 2. On the same structures the error was 0.26 eV (30%) in HSE06-D3(BJ), 0.28 eV (33%) in rev-vdW-DF2, 0.48 eV (56%) in RPBE. Of 5 differences over 0.3 eV between those cases, r²SCAN+rVV10 had the right sign in 3, and was off by 0.45 eV (55%) on average. One reference was measured in supercritical CO₂, and one is our slope through two measured rates. No barrier of a metal precursor, or on a nitride, was checked. As a rough test of energies, one molecule's ligand exchanges in r²SCAN+rVV10 released this share of a whole cycle's measured heat, which includes the film's condensation: 72% for Al₂O₃. These checks, and any counts of repeated searches, are from calculations in our DFT code, another code. On our DFT code's structures for 81 cases, VASP's barriers and energies differed from that code's by a mean 0.016 eV in r²SCAN+rVV10 (1.4% of their mean size), by 0.009 eV or less in HSE06-D3(BJ) and RPBE (under 1%), and by 0.031 eV in rev-vdW-DF2 (3%). In the 38 quickest of 64 cases that were repeated whole, r²SCAN+rVV10's values differed by a median 0.013 eV (1%). But three of those searches ended with another path or site, and had values up to fourfold, or 1.5 eV, apart.", "In 97 random steps of this kind, searched with one potential, a second search with twice the tries found a path more than 0.1 eV lower, or one with no barrier, in 16, where barriers averaged 0.9 eV. Three slower ones hadn't ended, and neither search can find a mechanism that wasn't among its routes.", "In our DFT code, a finer k-mesh moved barriers and reaction energies by under 0.01 eV on average (under 1%), and by 0.17 eV at most.", "Energies are electronic ones, extrapolated to no smearing, with no zero-point, thermal or entropy terms and no spin–orbit coupling. They hold for this slab and coverage, and the slab's size wasn't varied for this case."], "doubts": ["Some of these results are doubtful; see the notes after them."], "reacting_bonds": {"site_and_mechanism": "at the grafted Al, with the proton brought to an NH₂ bonded to one Si (as the search began, since a pair that it drew together doesn't meet on the path)", "bonds_to_form": ["Al159–N164"], "bonds_to_break": ["N164–H165", "Al159–Cl160"], "pairs_that_the_search_drew_together": ["H165–Cl160", "H165–N133"]}, "outcome": "Two saddles were found on the path. The path's largest rise is from intermediate 2 to the products apart.", "values": [{"quantity": "barrier", "definition": "The energy of saddle 1 less that of the adsorbed complex. The path itself starts 0.79 eV above the latter, and no barrier between those two was calculated. The barrier leaves out saddle 2, since intermediate 1 already has the bonding of the path's end, but for which of some like atoms is which.", "eV": {"r²SCAN+rVV10": 0.81, "HSE06-D3(BJ)": 0.85, "rev-vdW-DF2": 0.84, "RPBE": 1.0, "r²SCAN+rVV10 on a finer k-mesh": 0.81}, "agreement": "The slab's 3 methods with dispersion span 0.04 eV, or 5% of r²SCAN+rVV10's value.", "zero_point_term_to_add_eV": {"r²SCAN+rVV10": 0.04}}, {"quantity": "saddle's energy from the gas", "definition": "The energy of saddle 1 less that of the reactants apart. It's negative where the saddle lies below the gas's level. In RPBE, another of the path's saddles or minima gives a larger value, which is the one given.", "eV": {"r²SCAN+rVV10": 0.36, "HSE06-D3(BJ)": 0.41, "rev-vdW-DF2": 0.42, "RPBE": 0.86, "r²SCAN+rVV10 on a finer k-mesh": 0.36}, "agreement": "The slab's 3 methods with dispersion agree on the sign, and span 0.06 eV, or 17% of r²SCAN+rVV10's value. RPBE, without dispersion, has the same sign as r²SCAN+rVV10.", "zero_point_term_to_add_eV": {"r²SCAN+rVV10": 0.11}}, {"quantity": "reverse barrier", "definition": "The energy of saddle 1 less that of intermediate 2. It's the largest such rise on the way back from the path's end.", "eV": {"r²SCAN+rVV10": 0.85, "HSE06-D3(BJ)": 0.89, "rev-vdW-DF2": 0.87, "RPBE": 0.88, "r²SCAN+rVV10 on a finer k-mesh": 0.85}, "agreement": "The slab's 3 methods with dispersion span 0.04 eV, or 5% of r²SCAN+rVV10's value.", "zero_point_term_to_add_eV": {"r²SCAN+rVV10": 0.02}}, {"quantity": "largest rise", "definition": "Each method's own largest rise from one state to a later one, between the reactants and the products, among the states that it calculated, but for saddle 2. In r²SCAN+rVV10 it's from intermediate 2 to the products apart.", "eV": {"HSE06-D3(BJ)": 1.8, "rev-vdW-DF2": 1.68, "RPBE": 1.4}, "zero_point_term_to_add_eV": {"r²SCAN+rVV10": -0.2}}, {"quantity": "adsorption energy", "definition": "The energy of the adsorbed complex less that of the reactants apart. It's negative where the gas binds, before it reacts. Only places near the reacting sites were searched.", "eV": {"r²SCAN+rVV10": -0.44, "HSE06-D3(BJ)": -0.44, "rev-vdW-DF2": -0.42, "RPBE": -0.17, "r²SCAN+rVV10 on a finer k-mesh": -0.44}, "agreement": "The slab's 3 methods with dispersion agree on the sign, and span 0.02 eV, or 5% of r²SCAN+rVV10's value. RPBE, without dispersion, has the same sign as r²SCAN+rVV10.", "zero_point_term_to_add_eV": {"r²SCAN+rVV10": 0.07}}, {"quantity": "reaction energy", "definition": "The energy of the products apart less that of the reactants apart. It's negative where the step releases energy. The surface after was relaxed from this path's end, and may not be in its lowest form.", "eV": {"r²SCAN+rVV10": 1.27, "HSE06-D3(BJ)": 1.32, "rev-vdW-DF2": 1.22, "RPBE": 1.24, "r²SCAN+rVV10 on a finer k-mesh": 1.27}, "agreement": "The slab's 3 methods with dispersion agree on the sign, and span 0.10 eV, or 8% of r²SCAN+rVV10's value. RPBE, without dispersion, has the same sign as r²SCAN+rVV10.", "zero_point_term_to_add_eV": {"r²SCAN+rVV10": -0.1}}, {"quantity": "reaction energy before anything leaves, with further reactions", "definition": "The energy of the path's end less that of the reactants apart. At the path's end the acid is a salt, with its proton on N133, 3.5 Å from the halide. It isn't that of the equation as written, since other bonds have changed too (in the path's end, H136–N164 formed).", "eV": {"r²SCAN+rVV10": -0.49, "HSE06-D3(BJ)": -0.48, "rev-vdW-DF2": -0.45, "RPBE": -0.05, "r²SCAN+rVV10 on a finer k-mesh": -0.49}, "agreement": "The slab's 3 methods with dispersion agree on the sign, and span 0.04 eV, or 8% of r²SCAN+rVV10's value. RPBE, without dispersion, has the same sign as r²SCAN+rVV10.", "zero_point_term_to_add_eV": {"r²SCAN+rVV10": 0.09}}, {"quantity": "desorption energy of what leaves, with further reactions", "definition": "The energy of the products apart less that of the path's end. It includes the surface's relaxation afterwards, and no barrier to it was searched for. At the path's end the acid is a salt, with its proton on N133, 3.5 Å from the halide. It isn't that of the equation as written, since other bonds have changed too (in the path's end, H136–N164 formed).", "eV": {"HSE06-D3(BJ)": 1.8, "rev-vdW-DF2": 1.68, "RPBE": 1.29}, "zero_point_term_to_add_eV": {"r²SCAN+rVV10": -0.2}}], "rate_constants": {"about": "log₁₀ of rates in s⁻¹ over one saddle at one site, by harmonic transition-state theory. Each takes its method's energies, and r²SCAN+rVV10's quantum vibrations of the atoms that the zero-point terms cover, with those under 50 cm⁻¹ raised to that. The spread is that of the methods with dispersion. It isn't the whole error, since tunnelling, other paths, anharmonic motion and the other atoms' entropy are left out. None is given where a barrier is too low for the theory, or from a molecule that the method binds by under 3kT. They haven't been checked against measurements, and aren't rates of growth or etching.", "tables": [{"of": "From the gas over saddle 1. It's for a free site and an ideal gas at 1 Torr, and holds while adsorbed molecules mostly desorb again. None is given where they would mostly fill the site. In RPBE another saddle or minimum gives a larger rise, so there the step is probably slower. The products lie above this saddle, so the whole step can be far slower.", "rates": [{"celsius": 100, "log10_per_second": {"r²SCAN+rVV10": -4.3, "HSE06-D3(BJ)": -5.0, "rev-vdW-DF2": -5.0, "RPBE": -10.6}, "spread_in_decades": 0.7}, {"celsius": 200, "log10_per_second": {"r²SCAN+rVV10": -3.0, "HSE06-D3(BJ)": -3.5, "rev-vdW-DF2": -3.6, "RPBE": -7.9}, "spread_in_decades": 0.6}, {"celsius": 300, "log10_per_second": {"r²SCAN+rVV10": -2.1, "HSE06-D3(BJ)": -2.6, "rev-vdW-DF2": -2.6, "RPBE": -6.2}, "spread_in_decades": 0.5}, {"celsius": 400, "log10_per_second": {"r²SCAN+rVV10": -1.5, "HSE06-D3(BJ)": -1.9, "rev-vdW-DF2": -1.9, "RPBE": -5.0}, "spread_in_decades": 0.4}]}, {"of": "From the adsorbed complex over saddle 1. The molecule can desorb instead, so this doesn't rank gases by how readily they react. The products lie above this saddle, so the whole step can be far slower.", "rates": [{"celsius": 100, "log10_per_second": {"r²SCAN+rVV10": 0.0, "HSE06-D3(BJ)": -0.6, "rev-vdW-DF2": -0.4, "RPBE": null}, "spread_in_decades": 0.6}, {"celsius": 200, "log10_per_second": {"r²SCAN+rVV10": 2.3, "HSE06-D3(BJ)": 1.8, "rev-vdW-DF2": 2.0, "RPBE": null}, "spread_in_decades": 0.5}, {"celsius": 300, "log10_per_second": {"r²SCAN+rVV10": 3.8, "HSE06-D3(BJ)": 3.4, "rev-vdW-DF2": 3.6, "RPBE": null}, "spread_in_decades": 0.4}, {"celsius": 400, "log10_per_second": {"r²SCAN+rVV10": 4.9, "HSE06-D3(BJ)": 4.5, "rev-vdW-DF2": 4.6, "RPBE": null}, "spread_in_decades": 0.4}]}, {"of": "Backwards from intermediate 2 over saddle 1. The molecule can desorb instead, so this doesn't rank gases by how readily they react.", "rates": [{"celsius": 100, "log10_per_second": {"r²SCAN+rVV10": 0.7, "HSE06-D3(BJ)": 0.2, "rev-vdW-DF2": 0.5, "RPBE": 0.4}, "spread_in_decades": 0.5}, {"celsius": 200, "log10_per_second": {"r²SCAN+rVV10": 3.2, "HSE06-D3(BJ)": 2.8, "rev-vdW-DF2": 3.0, "RPBE": 3.0}, "spread_in_decades": 0.4}, {"celsius": 300, "log10_per_second": {"r²SCAN+rVV10": 4.9, "HSE06-D3(BJ)": 4.5, "rev-vdW-DF2": 4.7, "RPBE": 4.7}, "spread_in_decades": 0.4}, {"celsius": 400, "log10_per_second": {"r²SCAN+rVV10": 6.0, "HSE06-D3(BJ)": 5.8, "rev-vdW-DF2": 5.9, "RPBE": 5.9}, "spread_in_decades": 0.2}]}]}, "notes": ["Where two minima follow each other on the path, the saddle between them wasn't located. They can differ in conformation or in bonding.", "A separate search over sites and conformers found no product of this equation alone that lies more than 0.05 eV below this path's.", "HSE06-D3(BJ)'s exact exchange is on VASP's coarser grid (PRECFOCK = Fast). "], "states": {"about": "All of these are r²SCAN+rVV10's, unless a key names another method. An atom's number is its place in the cell, and a bonded neighbour is any atom within about 1.3 times the sum of the covalent radii, which at a saddle can be a mere contact. Energies count from the surface before the step, with any arriving gas far away. An imaginary wavenumber is from DFT's curvature along a direction that the optimiser's model gave, so its size is roughly a lower limit. Stiff vibrations are the harmonic ones above 1300 cm⁻¹, of the atoms around the reacting bonds alone. A slab's gap and edges are those of the whole thin slab at its k-points, surface states and underside included, so they aren't the material's own. Where a molecule has no bound empty level, its LUMO is a state of its box. The dipole is the whole cell's, and is positive where its positive end is on top. Bader's charges are from VASP's smooth valence density, in basins that critic2 found, and in tests lay up to 0.23 e from those of our DFT code (about 6% of Si's, and 10% of H's). ", "in_order": [{"state": "the surface before the step", "is": "a minimum", "lengths_Å": {"Al159–Cl160": 2.22}, "bonded_neighbours_Å": {"N133": "H136 1.01, H139 1.01, Si86 1.73", "Al159": "N161 1.85, N97 1.86, N151 2.18, N143 2.19, Cl160 2.22", "Cl160": "Al159 2.22"}, "bader_charges_e": {"N133": -1.69, "Al159": 2.43, "Cl160": -0.84}, "gap_eV": {"r²SCAN+rVV10": 3.89, "HSE06-D3(BJ)": 4.44}, "band_edges_from_the_vacuum_eV": {"r²SCAN+rVV10": {"highest_filled": -4.89, "lowest_empty": -1.0}, "HSE06-D3(BJ)": {"highest_filled": -5.49, "lowest_empty": -1.05}}, "dipole_e_Å": 0.21}, {"state": "the arriving gas", "is": "a molecule of NH₃", "lengths_Å": {"N164–H165": 1.01}, "stiff_vibrations_per_cm": [1663, 1665, 3449, 3570, 3574], "bonded_neighbours_Å": {"N164": "H166 1.01, H165 1.01, H167 1.01", "H165": "N164 1.01"}, "bader_charges_e": {"N164": -1.23, "H165": 0.41}, "homo_lumo_gap_eV": {"r²SCAN+rVV10": 6.21, "HSE06-D3(BJ)": 6.75}}, {"state": "the adsorbed complex", "is": "a minimum off the path, the lowest that was found with the gas whole, which may lie at another site", "energy_eV": -0.44, "lengths_Å": {"N164–H165": 1.02, "N164–H144": 2.16, "H165–Cl160": 2.65}, "bonded_neighbours_Å": {"H144": "N143 1.03", "Cl160": "Al159 2.25", "N164": "H167 1.02, H166 1.02, H165 1.02", "H165": "N164 1.02"}, "bader_charges_e": {"H144": 0.47, "Cl160": -0.84, "N164": -1.26, "H165": 0.46, "sum over the atoms from the gas": 0.02}, "gap_eV": {"r²SCAN+rVV10": 3.74, "HSE06-D3(BJ)": 4.27}, "dipole_e_Å": 0.53}, {"state": "the path's start", "is": "a minimum", "energy_eV": 0.34, "lengths_Å": {"Al159–N164": 2.08, "N164–H165": 1.02, "Al159–Cl160": 2.49, "H165–Cl160": 2.42, "H165–N133": 2.44}, "other_bonds_since_the_reactants": "N151–Al159 parted"}, {"state": "saddle 1", "is": "a saddle", "energy_eV": 0.36, "lengths_Å": {"Al159–N164": 2.03, "N164–H165": 1.02, "Al159–Cl160": 2.81, "H165–Cl160": 2.28, "H165–N133": 2.5}, "angles_deg": {"H165–N164–Al159": 106, "Cl160–Al159–N164": 72}, "bonded_neighbours_Å": {"N133": "H136 1.01, H139 1.02, Si86 1.72", "Al159": "N161 1.84, N97 1.86, N143 2.00, N164 2.03, Cl160 2.81", "Cl160": "Al159 2.81", "N164": "H166 1.02, H165 1.02, H167 1.03, Al159 2.03", "H165": "N164 1.02"}, "bader_charges_e": {"N133": -1.7, "Al159": 2.42, "Cl160": -0.82, "N164": -1.45, "H165": 0.51}, "gap_eV": {"r²SCAN+rVV10": 3.65, "HSE06-D3(BJ)": 4.18}, "dipole_e_Å": 0.24, "other_bonds_since_the_reactants": "N151–Al159 parted"}, {"state": "intermediate 1", "is": "a minimum", "energy_eV": -0.49, "lengths_Å": {"Al159–N164": 1.96, "N164–H165": 1.05, "Al159–Cl160": 4.08, "H165–Cl160": 2.05, "H165–N133": 3.07}}, {"state": "intermediate 2", "is": "a minimum", "energy_eV": -0.49, "lengths_Å": {"Al159–N164": 1.96, "N164–H165": 1.03, "Al159–Cl160": 4.07, "H165–Cl160": 3.43, "H165–N133": 1.92}, "bonded_neighbours_Å": {"N133": "H136 1.01, H139 1.01, Si86 1.73", "Al159": "N161 1.84, N97 1.86, N164 1.96, N151 2.09, N143 2.27", "Cl160": "none", "N164": "H167 1.02, H165 1.03, H166 1.05, Al159 1.96", "H165": "N164 1.03"}, "bader_charges_e": {"N133": -1.69, "Al159": 2.44, "Cl160": -0.8, "N164": -1.52, "H165": 0.51}, "gap_eV": {"r²SCAN+rVV10": 3.83, "HSE06-D3(BJ)": 4.39}, "dipole_e_Å": -0.06}, {"state": "saddle 2", "is": "a saddle", "energy_eV": 0.35, "lengths_Å": {"Al159–N164": 1.84, "N164–H165": 2.15, "Al159–Cl160": 4.02, "H165–Cl160": 2.53, "H165–N133": 1.04}, "angles_deg": {"H165–N164–Al159": 101, "Cl160–Al159–N164": 50}, "imaginary_wavenumber_per_cm": 299, "bonded_neighbours_Å": {"N133": "H136 1.02, H139 1.02, H165 1.04, Si86 1.84", "Al159": "N164 1.84, N161 1.87, N97 1.90, N151 2.17, N143 2.25", "Cl160": "none", "N164": "H167 1.02, H166 1.02, Al159 1.84", "H165": "N133 1.04"}, "bader_charges_e": {"N133": -1.56, "Al159": 2.43, "Cl160": -0.81, "N164": -1.63, "H165": 0.55}, "gap_eV": {"r²SCAN+rVV10": 3.94, "HSE06-D3(BJ)": 4.62}, "dipole_e_Å": -0.41}, {"state": "the path's end", "is": "a minimum", "energy_eV": -0.49, "lengths_Å": {"Al159–N164": 1.96, "N164–H165": 2.91, "Al159–Cl160": 4.08, "H165–Cl160": 3.48, "H165–N133": 1.01}, "bonded_neighbours_Å": {"N133": "H139 1.01, H165 1.01, Si86 1.73", "Al159": "N161 1.84, N97 1.86, N164 1.96, N151 2.08, N143 2.28", "Cl160": "none", "N164": "H167 1.02, H136 1.03, H166 1.05, Al159 1.96", "H165": "N133 1.01"}, "bader_charges_e": {"N133": -1.69, "Al159": 2.44, "Cl160": -0.8, "N164": -1.5, "H165": 0.44}, "gap_eV": {"r²SCAN+rVV10": 3.84, "HSE06-D3(BJ)": 4.39}, "dipole_e_Å": -0.06, "other_bonds_since_the_reactants": "H136–N164 formed, and N133–H136 parted"}, {"state": "the surface after the step", "is": "a minimum", "lengths_Å": {"Al159–N164": 1.85}, "bonded_neighbours_Å": {"N133": "H139 1.01, H136 1.02, Si86 1.73", "Al159": "N164 1.85, N161 1.86, N97 1.87, N151 2.21, N143 2.23", "N164": "H167 1.01, H166 1.01, Al159 1.85"}, "bader_charges_e": {"N133": -1.68, "Al159": 2.44, "N164": -1.58}, "gap_eV": {"r²SCAN+rVV10": 3.64, "HSE06-D3(BJ)": 4.16}, "band_edges_from_the_vacuum_eV": {"r²SCAN+rVV10": {"highest_filled": -4.44, "lowest_empty": -0.8}, "HSE06-D3(BJ)": {"highest_filled": -5.03, "lowest_empty": -0.87}}, "dipole_e_Å": 0.59}, {"state": "the leaving gas", "is": "a molecule of HCl", "lengths_Å": {"H165–Cl160": 1.28}, "stiff_vibrations_per_cm": [2974], "bonded_neighbours_Å": {"Cl160": "H165 1.28", "H165": "Cl160 1.28"}, "bader_charges_e": {"Cl160": -0.3, "H165": 0.3}, "homo_lumo_gap_eV": {"r²SCAN+rVV10": 7.8, "HSE06-D3(BJ)": 8.31}}]}, "structures": {"about": "Positions in Å of the reacting groups and the atoms that hold them, with the vacuum along +z. The slab is periodic in its plane, so two bonded atoms may be printed a cell apart. The minima and saddles are r²SCAN+rVV10's.", "the path's start": "Si86 1.54 9.79 13.02; N97 -0.17 9.88 13.11; N133 2.32 8.98 14.33; H136 2.18 7.99 14.43; H139 2.30 9.50 15.20; N143 -2.36 8.48 14.53; N151 0.18 12.94 14.44; Al159 -0.83 9.76 14.86; Cl160 0.76 10.70 16.53; N161 -2.14 10.99 15.36; N164 -0.05 8.07 15.79; H165 0.86 8.32 16.17; H166 -0.61 7.83 16.61; H167 0.06 7.20 15.24", "saddle 1": "Si86 1.54 9.79 13.01; N97 -0.17 9.89 13.09; N133 2.30 8.99 14.34; H136 2.15 8.00 14.46; H139 2.30 9.52 15.20; N143 -2.37 8.54 14.50; N151 0.19 12.90 14.44; Al159 -0.85 9.79 14.82; Cl160 1.04 10.83 16.63; N161 -2.04 11.01 15.52; N164 -0.07 8.24 15.88; H165 0.80 8.58 16.29; H166 -0.67 8.00 16.67; H167 0.11 7.37 15.36", "saddle 2": "Si86 1.51 9.85 12.91; N97 -0.16 10.01 12.99; N133 2.15 8.97 14.40; H136 1.77 8.02 14.47; H139 3.17 8.90 14.29; N143 -2.12 8.71 14.44; N151 0.22 12.44 14.49; Al159 -0.88 10.58 14.65; Cl160 2.45 11.52 16.69; N161 -2.38 11.56 15.20; N164 -0.06 9.70 16.04; H165 1.93 9.50 15.26; H166 0.62 10.23 16.60; H167 -0.68 9.27 16.71", "the path's end": "Si86 1.53 9.79 13.00; N97 -0.16 10.01 12.98; N133 2.06 8.95 14.43; H136 0.72 9.29 15.78; H139 2.17 7.95 14.39; N143 -2.05 8.72 14.44; N151 0.10 12.51 14.40; Al159 -0.92 10.69 14.54; Cl160 2.02 12.30 16.88; N161 -2.38 11.51 15.30; N164 0.07 10.03 16.09; H165 2.71 9.42 15.04; H166 0.70 10.78 16.49; H167 -0.52 9.70 16.85"}, "notes_on_the_results": {"doubts": ["The path's start lies 0.79 eV above the adsorbed complex. No path up to it was converged, so a higher saddle may lie there. Or a much easier way may start from that complex.", "By the path's end, H136–N164 formed, and N133–H136 parted too. The equation doesn't show that, and the energies include it."]}, "run_times": ["search for the lowest product with the learned potential PET-MAD and D3(BJ), 3 runs (163 to 167 atoms): 414 to 980 s each on 16 vCPUs (AMD EPYC, Intel Xeon).", "first guesses at the step's saddles with the learned potential PET-MAD and D3(BJ), 3 runs (163 to 167 atoms): 528 to 1,194 s each on 16 vCPUs (AMD EPYC).", "relaxations with a learned potential, and not DFT, 4 runs (161 to 167 atoms): 21 to 36 s each on one shared H100.", "checks of the proposed structures with the learned potential PET-MAD and D3(BJ), 4 runs (163 to 167 atoms): 53 to 344 s each on 8 vCPUs (AMD EPYC, Intel Xeon).", "r²SCAN+rVV10 relaxation in VASP, with the learned potential PET-MAD choosing the steps, 21 runs (159 to 167 atoms): 303 to 1,207 s each on 32 vCPUs (AMD EPYC, Intel Xeon).", "r²SCAN+rVV10 single point in VASP, after a rough start in RPBE, 34 runs (159 to 167 atoms): 244 to 649 s each on 32 vCPUs (AMD EPYC, Intel Xeon).", "r²SCAN+rVV10 relaxation of a molecule in VASP, with the learned potential PET-MAD choosing the steps, 3 runs (2 to 4 atoms): 62 to 134 s each on 8 vCPUs (AMD EPYC, Intel Xeon).", "r²SCAN+rVV10 single point of a molecule in VASP, after a rough start in RPBE, 5 runs (2 to 4 atoms): 36 to 120 s each on 8 vCPUs (AMD EPYC, Intel Xeon).", "search for the step's paths with the learned potential PET-MAD and D3(BJ) (167 atoms): 9,327 s on 16 vCPUs (AMD EPYC).", "searches for saddles and their ends with a learned potential, and not DFT, 3 runs (167 atoms): 32 to 398 s each on one shared H100.", "turning groups about their bonds, with no energies: 3 s on 4 vCPUs (Intel Xeon).", "r²SCAN+rVV10 search for saddles and their ends in VASP, with the learned potential PET-MAD choosing the steps (167 atoms): 12,205 s on 32 vCPUs (AMD EPYC).", "rev-vdW-DF2 single point of a molecule in VASP, after a rough start in RPBE, 2 runs (2 to 4 atoms): 33 to 34 s each on 8 vCPUs (Intel Xeon).", "RPBE single point of a molecule in VASP, after a rough start in RPBE, 2 runs (2 to 4 atoms): 15 to 16 s each on 8 vCPUs (Intel Xeon).", "HSE06-D3(BJ) single point of a molecule in VASP, after a rough start in RPBE, 2 runs (2 to 4 atoms): 24 to 26 s each on 8 vCPUs (AMD EPYC, Intel Xeon).", "rev-vdW-DF2 single point in VASP, after a rough start in RPBE, 7 runs (163 to 167 atoms): 207 to 317 s each on 16 vCPUs (Intel Xeon).", "RPBE single point in VASP, after a rough start in RPBE, 7 runs (163 to 167 atoms): 197 to 251 s each on 16 vCPUs (Intel Xeon).", "HSE06-D3(BJ) single point in VASP, after a rough start in RPBE, 7 runs (163 to 167 atoms): 559 to 1,030 s each on 32 vCPUs (AMD EPYC, Intel Xeon).", "r²SCAN+rVV10 force constants by finite differences in VASP, 7 runs (163 to 167 atoms): 8,939 to 12,215 s each on 32 vCPUs (AMD EPYC, Intel Xeon).", "r²SCAN+rVV10 force constants by finite differences in VASP, 2 runs (2 to 4 atoms): 221 to 578 s each on 8 vCPUs (AMD EPYC, Intel Xeon)."]}